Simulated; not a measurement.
{"formula": "FeAsO2Cl", "space_group": "P2_1/m", "property": "band gap", "method": {"name": "HSE06, without phonons or spin–orbit coupling", "program": "dft", "known_error": "In our tests on 44 magnetic insulators of 3d metals, HSE06 missed the measured gap, mostly an edge of absorption, by 0.7 eV on average, and was usually too wide."}, "notes": ["Whether the gap is direct is judged in the zone of the magnetic cell, which is twice as large as the crystal's primitive cell and folds its bands.", "Excitations within a partly filled d shell can absorb light far below this gap.", "The remaining notes are on the crystal's structure and ground state.", "r²SCAN+U can choose the wrong magnetic order, or give one to a crystal that really has none."], "values": {"band_gap_eV": 3.52, "gap_type": "indirect", "least_direct_gap_eV": 3.63, "sizes_of_the_largest_moments_within_atomic_spheres_μB": {"Fe": 3.5}}, "structure": {"cell": {"a": 5.906, "b": 3.782, "c": 7.025, "beta": 105}, "sites": [["Fe", "2e", 0.1951, 0.25, 0.4459], ["As", "2e", 0.149, 0.25, 0.9036], ["O", "2e", 0.9578, 0.25, 0.08], ["O", "2e", 0.9614, 0.25, 0.6522], ["Cl", "2e", 0.5461, 0.25, 0.3154]], "relaxed_in": "r²SCAN+U (U = 2.5 eV on Fe)", "starting_structure": "a calculated one from the Alexandria database"}, "ground_state": {"method": "r²SCAN+U", "program": "dft", "energy_above_hull_meV_per_atom": 77, "band_gap_eV": 2.77, "magnetic_order": "antiferromagnetic"}, "run_times": {"this_property": ["HSE06 single point with band energies (20 atoms, 24 k-points, bands at 6 k-points, spin-polarised): 2.5 min on 16 vCPUs (Intel Xeon)."]}}